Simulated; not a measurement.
{"formula": "La3YAl8", "space_group": "R3m", "property": "electric field gradients and quadrupole couplings", "method": {"name": "r²SCAN", "program": "dft", "known_error": "In our tests on 74 crystals, 83 quadrupole couplings of various elements lay typically 10% from the measured ones, and within 25% four times in five, though small ones can be far off."}, "notes": ["The gradients are for atoms at rest. Vzz is the tensor's principal value of largest size. A coupling is the size of eQVzz/h, for the isotope's tabulated quadrupole moment Q (Stone, IAEA, INDC(NDS)-0833, 2021). A site's number counts its element's sites in the structure's order."], "caution": "Some of these results are doubtful; see the notes after them.", "structure": {"cell": {"a": 5.701, "c": 27.966}, "sites": [["La", "3a", 0, 0, 0], ["La", "3a", 0, 0, 0.1241], ["La", "3a", 0, 0, 0.4981], ["Y", "3a", 0, 0, 0.6239], ["Al", "3a", 0, 0, 0.3112], ["Al", "3a", 0, 0, 0.812], ["Al", "9b", 0.166, 0.834, 0.8964], ["Al", "9b", 0.1673, 0.8327, 0.3932]], "relaxed_in": "r²SCAN", "starting_structure": "a guess, made by putting other elements into a known structure and scaling its cell"}, "values": {"sites": {"La1": {"Vzz_1e21_V_per_m2": 4.99, "asymmetry": 0.0, "isotope": "139La", "quadrupole_coupling_size_MHz": 24.8, "highest_NQR_line_MHz": 5.32}, "La2": {"Vzz_1e21_V_per_m2": null}, "La3": {"Vzz_1e21_V_per_m2": -5.29, "asymmetry": 0.0, "isotope": "139La", "quadrupole_coupling_size_MHz": 26.4, "highest_NQR_line_MHz": 5.65}, "Y": {"Vzz_1e21_V_per_m2": null}, "Al1": {"Vzz_1e21_V_per_m2": 1.07, "asymmetry": 0.0, "Vzz_axis": "along c", "isotope": "27Al", "quadrupole_coupling_size_MHz": 3.78, "highest_NQR_line_MHz": 1.13}, "Al2": {"Vzz_1e21_V_per_m2": 1.81, "asymmetry": 0.0, "Vzz_axis": "along c", "isotope": "27Al", "quadrupole_coupling_size_MHz": 6.42, "highest_NQR_line_MHz": 1.93}, "Al3": {"Vzz_1e21_V_per_m2": 1.28, "asymmetry": 0.21, "Vzz_axis": "at 35° to its shortest bond (to Al)", "isotope": "27Al", "quadrupole_coupling_size_MHz": 4.54, "highest_NQR_line_MHz": 1.35}, "Al4": {"Vzz_1e21_V_per_m2": 1.54, "asymmetry": 0.21, "Vzz_axis": "at 35° to its shortest bond (to Al)", "isotope": "27Al", "quadrupole_coupling_size_MHz": 5.47, "highest_NQR_line_MHz": 1.63}}}, "ground_state": {"method": "r²SCAN", "program": "dft", "energy_above_hull_meV_per_atom": 13, "magnetic_order": "none"}, "notes_on_the_results": {"notes": ["In 10²¹ V/m², Vzz comes out as −0.2 (asymmetry 0.00) at La2 and −0.29 (asymmetry 0.00) at Y. That isn't given as a value, since it changes much with the k-points.", "By Löwdin's projections, Al2's p orbital along the axis of Vzz holds 0.63 electrons, and the two across it 0.78 each on average; Al3's p orbital along the axis of Vzz holds 0.65 electrons, and the two across it 0.79 each on average; Al4's p orbital along the axis of Vzz holds 0.64 electrons, and the two across it 0.78 each on average. These counts move charge from anions to cations, so they compare only between sites with like neighbours, and to about 0.03 electron. In our tests an imbalance of under 0.2 electron followed the gradient poorly.", "At La1 and La3, a coarser mesh of k-points may change the gradient by up to a quarter, or by 0.04 × 10²¹ V/m² where it is small."]}, "run_times": {"this_property": ["r²SCAN single point with electric field gradients (12 atoms, 864 k-points): 10 s on 16 vCPUs (AMD EPYC).", "r²SCAN single point with electric field gradients (12 atoms, 392 k-points): 36 s on 4 vCPUs (Intel Xeon).", "r²SCAN single point (12 atoms, 392 k-points): 30 s on 4 vCPUs (Intel Xeon).", "Together these used 7.1 vCPU-minutes."]}}